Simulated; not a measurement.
{"formula": "CaO2", "space_group": "Immm", "property": "refractive index and optical absorption", "method": {"name": "r²SCAN by independent particles, moved to HSE06's gap, without excitons, local fields, phonons or spin–orbit coupling", "program": "dft", "known_error": "In our tests on 54 crystals with direct gaps over 1.2 eV, it missed the refractive index measured below the gap by 3% on average, while Abbe numbers were about a quarter too high, and absorption near the edge was often only half the measured."}, "notes": ["Local fields, which are strong in a molecule or a molecular ion, would lower the index most along its bonds, and can halve the birefringence.", "Coordinates of k are in the reciprocal axes of the conventional cell.", "The remaining notes are on the crystal's structure and ground state.", "The gap in r²SCAN is typically 20 to 30% too narrow, by our tests."], "structure": {"cell": {"a": 3.995, "b": 4.177, "c": 4.564}, "sites": [["Ca", "2a", 0, 0, 0], ["O", "4h", 0, 0.1785, 0.5]], "relaxed_in": "r²SCAN", "starting_structure": "a calculated one from the Alexandria database"}, "values": {"refractive_index_at_long_wavelengths": 1.71, "electronic_permittivity": 2.92, "refractive_index_at_589_nm": 1.73, "refractive_index_at_589_nm_by_polarisation": {"along a": 1.64, "along b": 1.86, "along c": 1.67}, "birefringence_at_long_wavelengths": 0.216, "birefringence_at_589_nm": 0.224, "abbe_number": 57, "onset_of_direct_absorption_at_1_per_μm_eV": 4.73, "onset_above_band_gap_eV": 0.6, "onset_of_direct_absorption_at_10_per_μm_eV": 8.28, "direct_absorption_at_589_nm_per_μm": 0, "efficiency_of_an_ideal_solar_cell_0.5_μm_thick_by_direct_absorption_percent": 0.0}, "measured": ["Measured on CaO2 (tetragonal, I4/mmm): refractive index 1.895 (at 589 nm)."], "ground_state": {"method": "r²SCAN", "program": "dft", "energy_above_hull_meV_per_atom": 21, "magnetic_order": "none"}, "notes_on_the_results": {"notes": ["Every transition is moved up by 1.62 eV, which makes the least direct gap 4.65 eV, as in HSE06. The band gap in HSE06 is 4.13 eV, and without phonons nothing is absorbed between the two.", "The transition across r²SCAN's least direct gap, at a point near k = (0, 0.53, 0), is weak: its Kane energy 2|p|²/m is 0.16 eV, as a mean over polarisations (0.49 along a, 0.00 along b and 0.00 along c). No transition at that point up to 3.0 eV higher has a mean Kane energy of 1 eV.", "Some polarisation reaches 1 per μm at 4.66 eV, and at 5.52 eV all of them do, a spread of 0.85 eV. By axis, it is first reached at 4.66 eV along a, 5.23 eV along b and 5.52 eV along c.", "Up to 12 eV, the mean ε₂, smoothed, has peaks of 7.2 at 9.8 eV and 6.4 at 10.5 eV.", "The onsets share the error of HSE06's gap. In our tests on crystals other than halides to which it gave 4 to 6 eV, HSE06 missed 14 measured band gaps by 0.4 eV on average, nearly always too narrow, and 28 edges of absorption by as much, either way.", "The remaining notes are on the crystal's structure and ground state.", "The crystal lies 21 meV per atom above another structure of this formula, one from OQMD in space group C2/c."]}, "run_times": {"this_property": ["HSE06 single point with band energies (3 atoms, 6×6×6 k-mesh, bands at 3 k-points): 7 s on 16 vCPUs (AMD EPYC).", "r²SCAN single point with independent-particle optics, 2 runs (3 atoms, 432 k-points): 3 s (1 k-point for the optics, 11 empty bands) and 14 s (15 empty bands) on 4 vCPUs (AMD EPYC).", "Together these used 3.0 vCPU-minutes."]}}